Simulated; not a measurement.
{"formula": "ZnVO(SeO3)2", "space_group": "P2_1/c", "property": "magnetic ground state among collinear orders", "method": {"name": "r²SCAN+U (U = 1 eV on V)", "program": "dft", "known_error": "On oxides and halides with a U in our tests, it told rightly whether a magnet has a net moment or is an antiferromagnet in 158 of 184, missed measured ordered moments by 0.3 μB on average, and gave an order to 10 of 11 that really have none. Its competing phases and elements may have used one too. Put on one zero, their energies agreed within 0.13 meV per atom in nine of ten, but about one magnetic run in fifty ended in another state."}, "notes": ["The moments are spins alone, and a site's is that within a sphere whose radius is about 0.4 of its atom's shortest bond.", "A label such as O6 counts that element's sites, in the structure's order.", "A U can give moments to a compound with one d electron that really has none, as it does the metal SrVO₃, and VO₂, whose ions really pair."], "caution": "Some of these results are doubtful; see the notes after them.", "values": {"magnetic_order": "ferrimagnetic", "kind_of_order_is_decided_in_this_method": false, "net_moment_μB_per_formula_unit": 0.5, "magnetisation_T": 0.038, "site_moments_μB": {"V": [0.72, -0.71], "O6": [0.11, -0.11]}, "list_of_orders": [{"order": "spins opposed in none of the V–V pairs at 3.88 Å, none at 6.29 Å, all at 6.39 Å and none at 7.22 Å", "energy_meV_per_magnetic_atom": -0.7}, {"order": "spins opposed in none of the V–V pairs at 3.88 Å, all at 6.29 Å, all at 6.39 Å and all at 7.22 Å", "energy_meV_per_magnetic_atom": -0.6}, {"order": "spins opposed in all of the V–V pairs at 3.88 Å, none at 6.29 Å, all at 6.39 Å and all at 7.22 Å", "energy_meV_per_magnetic_atom": -0.4}, {"order": "spins opposed in all of the V–V pairs at 3.88 Å, all at 6.29 Å, all at 6.39 Å and none at 7.22 Å", "energy_meV_per_magnetic_atom": -0.2}, {"order": "the ground state's order (spins opposed in half of the V–V pairs at 3.88 Å, half at 6.29 Å, half at 6.39 Å and half at 7.22 Å)", "energy_meV_per_magnetic_atom": -0.1}, {"order": "parallel spins", "energy_meV_per_magnetic_atom": 0}]}, "structure": {"cell": {"a": 7.444, "b": 12.549, "c": 7.749, "beta": 120.95}, "sites": [["Zn", "4e", 0.2148, 0.008, 0.0108], ["V", "4e", 0.4652, 0.7457, 0.223], ["Se", "4e", 0.0343, 0.2324, 0.1072], ["Se", "4e", 0.3402, 0.0103, 0.659], ["O", "4e", 0.0297, 0.0952, 0.0731], ["O", "4e", 0.1643, 0.7264, 0.1207], ["O", "4e", 0.185, 0.0362, 0.7499], ["O", "4e", 0.2346, 0.2353, 0.572], ["O", "4e", 0.4418, 0.5953, 0.7142], ["O", "4e", 0.4689, 0.7307, 0.0174], ["O", "4e", 0.4992, 0.5926, 0.3094]], "relaxed_in": "r²SCAN+U (U = 1 eV on V)", "starting_structure": "a measured one from the Crystallography Open Database"}, "ground_state": {"method": "r²SCAN+U", "program": "dft", "energy_above_hull_meV_per_atom": 0}, "notes_on_the_results": {"notes": ["By their coarse meshes of k-points, the list's energies can be several meV off.", "The lowest orders that were compared lie within 1 meV per magnetic atom of each other, so in this method the crystal would order only below about 10 K, if at all, unless other pairs of spins couple more strongly.", "The magnetic order is undecided, since the lowest states are too close to rank with confidence. One of them has opposed spins and no net moment, and the values are for another. Spins are opposed in half of the V–V pairs at 3.88 Å.", "No state is clearly lower than this one, of those found from 15 collinear starts. The list's distances and energies, per V, are from rougher runs with fewer k-points, on the structure relaxed from parallel spins. With the full k-points, and relaxed only where that promised a gain, this state lies 0.1 meV per V below parallel spins. Relaxing this order promised next to no gain, so its structure is the one to which the parallel start relaxed. The gap depends on the order: in r²SCAN+U and on the same k-points, another state, with opposed spins and no net moment, has a gap that is 0.09 eV wider. In the rougher runs, an opposed order at −0.2 meV per V has a gap in r²SCAN+U that is 0.32 eV wider than parallel spins'. The list leaves out further states, from −0.1 up.", "The electrons with a U may settle in several states, and this is the lowest that a search found in this cell."]}}